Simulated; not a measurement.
{"formula": "La8Ru2Ir3", "space_group": "C2/m", "property": "relaxed structure and formation energy", "method": {"name": "r²SCAN", "program": "our DFT code", "known_error": "On alloys and other crystals with few anions or none in our tests, it missed measured formation enthalpies by 0.05 eV per atom and volumes by 1.5% on average. Its competing phases and elements may have used any of our builds. Put on one zero, their energies agreed within 0.13 meV per atom in nine of ten, but about one magnetic run in fifty ended in another state."}, "notes": ["The values with spin–orbit coupling rest on a further run, with no atom moved. All the others leave it out. In our tests on six compounds, our DFT code and VASP differed by 0.01 eV per atom on average in the coupling's effect on the formation energy.", "The hull is built from a list of measured and predicted phases of these elements, in the same method. Most of those were relaxed by a learned potential and then loosely by DFT, which in a few left the potential's cell as it was.", "In our tests the cohesive energies of 22 transition metals missed by 0.4 eV per atom on average, and a compound carries its elements' errors in proportion.", "The states at the Fermi level are averaged over about 0.1 eV.", "A label such as La1 counts that element's sites, in the structure's order.", "The formation energy is relative to double hcp La, hcp Ru and fcc Ir.", "Our list of phases has no other structure of this formula, so none was compared."], "structure": {"cell": {"a": 14.539, "b": 8.361, "c": 7.088, "beta": 111.4}, "sites": [["La", "4i", 0.1193, 0, 0.7472], ["La", "4i", 0.3716, 0, 0.2896], ["La", "8j", 0.1259, 0.2444, 0.2651], ["Ru", "4i", 0.263, 0, 0.5771], ["Ir", "2a", 0, 0, 0], ["Ir", "4h", 0, 0.2569, 0.5]], "relaxed_in": "r²SCAN", "before_relaxation": {"source": "a calculated one from the Alexandria database", "space_group": "C2/m", "cell": {"a": 14.559, "b": 8.406, "c": 7.073, "beta": 111.07}, "sites": [["La", "4i", 0.1192, 0, 0.7452], ["La", "4i", 0.3722, 0, 0.2857], ["La", "8j", 0.1263, 0.2427, 0.2643], ["Ru", "4i", 0.2597, 0, 0.5568], ["Ir", "2a", 0, 0, 0], ["Ir", "4h", 0, 0.256, 0.5]]}}, "values": {"formation_energy_eV_per_atom": -0.512, "energy_above_hull_meV_per_atom": 47, "cohesive_energy_eV_per_atom": 5.54, "band_gap_eV": 0.0, "states_at_fermi_level_per_eV_per_atom": 0.53, "unenhanced_sommerfeld_coefficient_mJ_per_K2_per_mol_of_atoms": 1.26, "density_g_per_cm3": 7.82, "volume_Å3_per_atom": 30.85, "magnetic_order": "none", "formation_energy_with_spin_orbit_eV_per_atom": -0.486, "band_gap_with_spin_orbit_eV": 0.0, "states_at_fermi_level_with_spin_orbit_per_eV_per_atom": 0.54, "dimensions_of_bonding": 3, "is_polar": false, "nearest_neighbours_Å": {"La–Ru": 2.67, "La–Ir": 2.79}, "neighbours": {"La1": "1 Ru at 2.77 Å and 3 Ir at 2.91 Å", "La2": "2 Ir at 2.79 Å, 1 Ru at 3.00 Å and 3 La (2 at 3.80 and 1 at 3.83 Å)", "La3": "2 Ru at 2.67 and 3.13 Å, 2 Ir at 2.89 and 2.92 Å and 1 La at 3.80 Å", "Ru": "6 La at 2.67 to 3.13 Å [octahedron, uneven bonds, angles 81 to 107°]", "Ir1": "6 La (2 at 2.91 and 4 at 2.92 Å) [octahedron]", "Ir2": "6 La (2 at 2.79, 2 at 2.89 and 2 at 2.91 Å) [octahedron, angles 84 to 99°]"}, "lowest_mixture_of_other_formulas": [{"formula": "La5Ir3", "space_group": "P4/ncc", "share_of_atoms": 0.615, "formation_energy_eV_per_atom": -0.729, "structure_is_from": "the Materials Project"}, {"formula": "La2Ru", "space_group": "Pnma", "share_of_atoms": 0.231, "formation_energy_eV_per_atom": -0.319, "structure_is_from": "OQMD"}, {"formula": "LaRu", "space_group": "P6_3/mmc", "share_of_atoms": 0.154, "formation_energy_eV_per_atom": -0.244, "structure_is_from": "OQMD"}], "energy_above_that_mixture_meV_per_atom": 47}, "notes_on_the_results": {"notes": ["DFT reaches this structure both by itself and after a learned potential has taken the relaxation's first steps. No distortion of lower symmetry was looked for, except any that an order of spins or orbitals brings, so the crystal may be unstable against one.", "No lower state came from starting with parallel spins. The first, coarse run had moments, which died in the relaxation."]}, "run_times": {"relaxation_and_ground_state": ["The learned potential PET-MAD, first guess at the structure, which DFT may not use (13 atoms): 10 s on 4 vCPUs (AMD EPYC).", "Our DFT code, r²SCAN single point, 3 runs (13 atoms): from 26 s (105 k-points, light settings) to 68 s (30 k-points, spin-polarised) on 4 vCPUs (AMD EPYC), summing to 2.6 min.", "Our DFT code, r²SCAN single point, 3 runs (13 atoms): from 18 s (216 k-points) to 32 s (105 k-points, spin-polarised, light settings) on 16 vCPUs (AMD EPYC), summing to 74 s.", "Our DFT code, r²SCAN relaxation, 2 runs (13 atoms): 18 s (48 k-points, 6 steps) and 89 s (105 k-points, spin-polarised, 10 steps) on 16 vCPUs (AMD EPYC).", "Our DFT code, r²SCAN single point with band energies (13 atoms, 135 k-points, bands at 150 k-points): 32 s on 16 vCPUs (AMD EPYC).", "Our DFT code, r²SCAN single point with density of states (13 atoms, 48 k-points, 384-point k-mesh for the density of states): 24 s on 16 vCPUs (AMD EPYC).", "Our DFT code, r²SCAN+SOC single point with density of states (13 atoms, 48 k-points, 384-point k-mesh for the density of states): 91 s on 16 vCPUs (AMD EPYC).", "Together these used 98 vCPU-minutes."]}}